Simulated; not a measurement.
{"material": "amorphous SiO₂/largely crystalline HfO₂ with an oxide layer of 50% Sr and 50% Ti", "family": "dipole layers between amorphous silica and largely crystalline hafnia", "design": {"dopant": "Sr", "codopant": "Ti", "share": 50}, "added_cations_1e14_per_cm2": {"Sr": 3.63, "Ti": 3.63}, "method": "Learned potentials made this structure. NEP89 quenched the two films, and PET-MAD relaxed them, and then, with every mass set to 25 u, melted the middle of the stack at 5000 K, held it at 3200 K for 4.5 ps, cooled it to 1400 K in 9 ps and then to 100 K, and relaxed it. r²SCAN at 500 eV (PAW, Γ point, dipole correction) then relaxed it for up to 12 steps, towards 0.12 eV/Å. Atoms tagged 0 stayed where the potentials put them, and those tagged 2 moved as one body. The undoped stacks' and crystalline oxides' values were calculated beforehand in the DFT code, with the same PAW files. A threshold shift is the vacuum step of a blank, which is the same stack with a layer of HfO₂, less this stack's.", "check_against_measurements": "This method missed its check: for six elements, differences between mean shifts were 0.32 V off, where 0.25 was allowed and predicting no change gives 0.44. That supports a large change's direction, and not its size. The other quantities are unchecked. Measured with Sr alone, in other stacks: the most negative of five caps of unknown dose (Kirsch et al., Applied Physics Letters, 2008), whose shifts were 0.25 to 0.6 V in size (Sivasubramani et al., VLSI Symposium 2007). Measured with Ti alone, in other stacks: about +0.25 V for 1 nm of its oxide (Maeng et al., Applied Physics Letters 96, 082905, 2010).", "limits": "There is no silicon channel, gate metal or fixed charge, and the layer was put at the interface by hand. The potentials have no explicit long-range electrostatics. PET-MAD's energies favour large dipoles more than r²SCAN's do, so it probably exaggerates differences between layers. The slab's free faces can set its gap. The melt's height is fixed by an assumed volume for each oxide, which the added thickness mostly repeats.", "note": "This is one small glass. Its step scatters from glass to glass by 0.6 to 1.2 V, depending on the layer, so only the mean of many is a prediction. A state's shares are as the DFT code divides it among the atoms, and another division would give other shares.", "zero_of_the_shifts": "The blank only adds HfO₂ to HfO₂, which should shift nothing, yet its vacuum step lies 0.26 ± 0.05 V from that of the stack with no layer, for an unknown cause. So the zero of these shifts is unsure by about that much, and those from the blank were mostly more negative than the measured ones.", "threshold_shift_of_all_cells_V": {"mean": -0.597, "standard_error": 0.075, "cells": 128, "mean_from_the_stack_with_no_layer": -0.332}, "r2SCAN": {"vacuum_step_hafnia_less_silica_eV": -1.859, "slab_gap_eV": 3.133, "highest_filled_state_shares": {"O": 0.94, "Si": 0.05, "Hf": 0.0, "Sr": 0.0, "Ti": 0.0}, "lowest_empty_state_shares": {"O": 0.2, "Si": 0.0, "Hf": 0.04, "Sr": 0.0, "Ti": 0.75}, "threshold_shift_V": 0.03, "largest_force_left_eV_per_angstrom": 0.211, "dopants": {"Sr": {"effective_coordination_number": 5.6, "oxygen_bond_angstrom": 2.558, "share_of_its_oxygens_on_Si": 0.58, "share_of_its_oxygens_on_Hf": 0.37}, "Ti": {"effective_coordination_number": 4.18, "oxygen_bond_angstrom": 1.862, "share_of_its_oxygens_on_Si": 0.39, "share_of_its_oxygens_on_Hf": 0.56}}, "Si_O_Si_bridges": 42, "oxygens_on_one_Si": 13, "O_O_bonds": 0}, "structure_from_the_learned_potentials": {"cell_angstrom": [10.5, 10.5, 29.0], "elements": "O O Si O O Si O O O O Si Si O Si O O Si Si Si O Si O O O Si Si O O O O Si Si O O O O Si O O O O O Si O Si Si O Si O O O O Si O O O O O O O O Si O Si Si Si O O Si O O O O O Hf O O O O O O Hf Hf Hf Hf O Hf Hf O O O O O O O Hf O Hf O O O O O O Hf O Hf Hf O O Hf O Hf O O O O O Hf Hf Hf O O Hf O O O Hf O O O Hf Hf O O Hf O O O O Hf Hf O O Sr O O Ti Sr O O Sr Ti Ti O O O O O O O Ti Sr O", "tags": "10011100110111100111001010010100011010000001010000110001011001111111010121122121211112211111222221211221122211222122111111112222111221221211222211111111111111111111", "positions_angstrom": [[6.754, 5.133, 11.176], [4.109, 6.675, 7.364], [1.584, 4.051, 7.887], [8.827, 9.133, 12.176], [7.473, 6.724, 13.015], [1.917, 3.411, 10.77], [2.352, 7.379, 5.611], [8.678, 5.124, 7.504], [2.268, 2.006, 9.638], [8.863, 3.472, 9.62], [1.629, 8.667, 6.331], [8.037, 5.963, 11.71], [8.608, 7.063, 10.63], [1.587, 8.626, 9.571], [6.015, 6.936, 16.468], [1.655, 8.47, 7.958], [7.398, 9.168, 8.42], [2.868, 6.29, 11.408], [9.461, 9.091, 13.679], [1.0, 6.131, 16.59], [3.836, 0.393, 6.189], [2.869, 3.189, 7.419], [2.062, 7.354, 10.447], [0.127, 3.354, 7.723], [3.617, 1.905, 16.047], [7.943, 5.652, 6.14], [7.91, 9.407, 5.32], [0.034, 8.916, 10.067], [6.96, 10.434, 7.5], [2.212, 4.858, 11.689], [5.672, 6.67, 7.784], [6.789, 10.482, 5.879], [5.194, 10.15, 5.639], [2.548, 9.914, 9.797], [3.164, 6.936, 12.877], [5.534, 3.272, 6.546], [9.074, 8.614, 10.677], [0.074, 8.82, 5.844], [6.182, 8.06, 8.48], [6.534, 6.389, 6.453], [7.602, 4.289, 5.268], [2.514, 9.981, 5.937], [3.943, 3.288, 6.19], [4.554, 0.972, 10.361], [9.007, 8.393, 6.046], [3.751, 8.233, 13.671], [3.984, 0.674, 7.794], [2.973, 6.073, 6.358], [8.116, 2.613, 7.171], [3.692, 1.853, 5.435], [0.429, 2.918, 11.31], [1.74, 4.391, 9.444], [9.042, 3.619, 8.019], [3.614, 4.779, 5.536], [7.008, 1.477, 5.235], [4.346, 6.171, 10.698], [8.846, 6.849, 5.493], [2.992, 2.567, 11.873], [9.198, 4.857, 11.884], [8.65, 8.45, 7.644], [5.913, 5.393, 8.752], [3.267, 0.798, 9.298], [8.434, 2.344, 11.95], [9.386, 3.395, 11.172], [4.491, 2.344, 11.282], [5.442, 5.081, 10.258], [8.207, 8.739, 14.754], [4.846, 3.587, 10.317], [7.038, 2.917, 6.005], [7.883, 9.505, 9.917], [1.665, 5.462, 7.109], [5.518, 2.127, 12.482], [0.507, 6.044, 23.759], [7.814, 2.893, 14.853], [2.979, 7.655, 19.68], [8.147, 7.785, 21.75], [5.426, 0.79, 21.945], [4.152, 6.003, 20.146], [8.191, 2.534, 23.704], [1.299, 8.093, 18.679], [0.501, 2.544, 23.764], [1.019, 7.795, 15.494], [2.949, 0.977, 19.625], [0.2, 6.138, 18.52], [2.899, 4.292, 19.588], [0.5, 9.547, 23.765], [6.899, 4.285, 23.332], [7.944, 7.762, 19.695], [7.204, 0.5, 13.757], [0.006, 7.839, 13.826], [2.42, 2.91, 15.498], [9.292, 6.004, 20.144], [8.147, 4.283, 21.746], [8.191, 9.53, 23.71], [5.426, 4.29, 21.942], [1.649, 7.795, 23.336], [0.176, 0.792, 21.948], [8.589, 4.223, 16.084], [2.897, 7.801, 21.749], [3.476, 0.508, 15.309], [3.689, 9.594, 20.009], [8.147, 0.782, 21.752], [5.426, 7.793, 21.944], [1.393, 4.086, 18.066], [5.52, 2.647, 18.034], [0.174, 7.795, 21.949], [4.311, 2.541, 22.231], [6.897, 7.786, 23.335], [6.78, 6.12, 19.219], [10.344, 4.469, 14.981], [1.647, 0.795, 23.339], [8.196, 6.029, 23.705], [9.562, 2.539, 22.233], [6.862, 2.568, 19.714], [5.75, 2.538, 23.759], [2.942, 9.546, 23.709], [9.379, 4.62, 18.027], [6.751, 9.301, 19.512], [7.976, 4.289, 19.509], [10.386, 9.478, 18.356], [0.199, 2.338, 18.629], [10.297, 2.623, 16.635], [4.337, 4.528, 18.048], [7.606, 0.626, 19.507], [2.898, 4.293, 21.746], [2.947, 6.045, 23.7], [2.945, 2.548, 23.708], [9.564, 6.039, 22.233], [1.713, 2.59, 19.989], [5.347, 8.148, 14.118], [8.117, 5.975, 15.449], [9.56, 9.542, 22.236], [6.896, 0.785, 23.336], [9.158, 0.722, 18.202], [5.754, 6.039, 23.756], [4.314, 6.042, 22.227], [1.67, 5.931, 19.844], [0.176, 4.29, 21.948], [9.294, 9.472, 20.128], [6.393, 0.823, 17.851], [1.652, 4.292, 23.334], [4.31, 9.542, 22.234], [5.749, 9.538, 23.762], [2.897, 0.799, 21.752], [5.902, 9.837, 12.076], [9.387, 2.743, 20.047], [3.545, 1.584, 17.721], [5.333, 6.148, 17.952], [4.843, 9.375, 16.577], [9.254, 7.69, 18.158], [2.89, 8.252, 15.086], [8.7, 0.69, 15.769], [7.205, 2.146, 13.291], [1.071, 3.997, 16.116], [4.132, 7.538, 18.056], [10.19, 10.478, 13.968], [7.027, 3.977, 17.57], [3.592, 9.548, 12.775], [4.245, 2.569, 20.006], [5.069, 2.593, 16.033], [0.171, 9.299, 16.395], [7.082, 7.255, 14.745], [1.958, 0.814, 13.407], [1.2, 0.497, 18.71]]}, "structure_after_r2SCAN": {"cell_angstrom": [10.5, 10.5, 29.0], "elements": "O O Si O O Si O O O O Si Si O Si O O Si Si Si O Si O O O Si Si O O O O Si Si O O O O Si O O O O O Si O Si Si O Si O O O O Si O O O O O O O O Si O Si Si Si O O Si O O O O O Hf O O O O O O Hf Hf Hf Hf O Hf Hf O O O O O O O Hf O Hf O O O O O O Hf O Hf Hf O O Hf O Hf O O O O O Hf Hf Hf O O Hf O O O Hf O O O Hf Hf O O Hf O O O O Hf Hf O O Sr O O Ti Sr O O Sr Ti Ti O O O O O O O Ti Sr O", "tags": "10011100110111100111001010010100011010000001010000110001011001111111010121122121211112211111222221211221122211222122111111112222111221221211222211111111111111111111", "positions_angstrom": [[6.904, 5.371, 11.141], [4.109, 6.675, 7.364], [1.584, 4.051, 7.887], [9.001, 9.337, 12.067], [7.98, 6.8, 12.938], [1.963, 3.433, 10.784], [2.352, 7.379, 5.611], [8.678, 5.124, 7.504], [2.34, 2.024, 9.685], [8.858, 3.387, 9.618], [1.629, 8.667, 6.331], [8.297, 6.061, 11.558], [8.82, 7.188, 10.498], [1.702, 8.69, 9.558], [6.85, 7.098, 16.231], [1.655, 8.47, 7.958], [7.398, 9.168, 8.42], [2.963, 6.364, 11.418], [9.909, 9.34, 13.436], [1.978, 6.444, 16.348], [3.836, 0.393, 6.189], [2.869, 3.189, 7.419], [2.141, 7.429, 10.475], [0.127, 3.354, 7.723], [4.556, 2.289, 15.685], [7.943, 5.652, 6.14], [7.91, 9.407, 5.32], [0.172, 9.092, 10.014], [6.96, 10.434, 7.5], [2.304, 4.932, 11.673], [5.672, 6.67, 7.784], [6.789, 10.482, 5.879], [5.194, 10.15, 5.639], [2.701, 9.937, 9.798], [3.324, 7.049, 12.908], [5.534, 3.272, 6.546], [9.223, 8.746, 10.582], [0.074, 8.82, 5.844], [6.182, 8.06, 8.48], [6.534, 6.389, 6.453], [7.602, 4.289, 5.268], [2.514, 9.981, 5.937], [3.943, 3.288, 6.19], [4.68, 1.111, 10.348], [9.007, 8.393, 6.046], [4.305, 8.312, 13.416], [3.984, 0.674, 7.794], [2.973, 6.073, 6.358], [8.116, 2.613, 7.171], [3.692, 1.853, 5.435], [0.47, 2.914, 11.301], [1.765, 4.392, 9.445], [9.042, 3.619, 8.019], [3.614, 4.779, 5.536], [7.008, 1.477, 5.235], [4.448, 6.268, 10.736], [8.846, 6.849, 5.493], [3.1, 2.644, 11.89], [9.408, 4.924, 11.698], [8.65, 8.45, 7.644], [5.913, 5.393, 8.752], [3.371, 0.852, 9.326], [8.364, 2.53, 12.095], [9.412, 3.373, 11.176], [4.623, 2.44, 11.341], [5.557, 5.192, 10.299], [8.768, 9.021, 14.621], [5.007, 3.7, 10.435], [7.038, 2.917, 6.005], [7.953, 9.575, 9.876], [1.665, 5.462, 7.109], [5.64, 2.185, 12.553], [1.55, 6.392, 23.436], [8.616, 3.196, 14.731], [3.974, 8.024, 19.362], [9.19, 8.134, 21.427], [6.47, 1.138, 21.622], [5.189, 6.354, 19.793], [9.235, 2.882, 23.382], [2.273, 8.448, 18.428], [1.545, 2.892, 23.441], [1.68, 7.884, 14.99], [3.972, 1.31, 19.278], [1.199, 6.494, 18.25], [3.88, 4.608, 19.275], [1.543, 9.895, 23.442], [7.942, 4.633, 23.009], [8.959, 8.138, 19.386], [7.368, 0.802, 14.093], [0.509, 8.145, 13.414], [3.471, 3.436, 15.265], [10.309, 6.354, 19.842], [9.19, 4.631, 21.424], [9.235, 9.878, 23.388], [6.47, 4.638, 21.619], [2.692, 8.143, 23.013], [1.22, 1.14, 21.625], [9.57, 4.55, 15.777], [3.94, 8.149, 21.426], [4.21, 0.892, 15.028], [4.701, 9.947, 19.705], [9.19, 1.13, 21.429], [6.47, 8.141, 21.621], [2.387, 4.405, 17.796], [6.57, 2.972, 17.731], [1.218, 8.143, 21.626], [5.354, 2.889, 21.908], [7.941, 8.134, 23.012], [7.798, 6.474, 18.965], [11.311, 4.933, 14.688], [2.69, 1.143, 23.016], [9.24, 6.378, 23.382], [10.606, 2.887, 21.91], [7.854, 2.927, 19.411], [6.794, 2.886, 23.436], [3.986, 9.894, 23.386], [10.379, 4.964, 17.725], [7.808, 9.711, 19.243], [8.99, 4.656, 19.193], [11.403, 9.801, 17.943], [1.214, 2.654, 18.287], [11.283, 3.004, 16.294], [5.318, 4.826, 17.751], [8.691, 1.007, 19.218], [3.941, 4.641, 21.423], [3.991, 6.393, 23.377], [3.988, 2.896, 23.385], [10.608, 6.387, 21.91], [2.718, 2.882, 19.68], [5.87, 8.187, 13.883], [9.087, 6.342, 15.266], [10.604, 9.89, 21.914], [7.939, 1.133, 23.013], [10.213, 1.066, 17.866], [6.797, 6.387, 23.433], [5.358, 6.39, 21.904], [2.703, 6.273, 19.543], [1.22, 4.638, 21.625], [10.363, 9.827, 19.786], [7.495, 1.214, 17.517], [2.695, 4.64, 23.011], [5.353, 9.89, 21.912], [6.792, 9.886, 23.44], [3.941, 1.147, 21.43], [6.442, 10.265, 12.006], [10.39, 3.042, 19.715], [4.626, 2.002, 17.362], [6.246, 6.454, 17.807], [5.63, 9.662, 16.014], [10.242, 8.023, 17.854], [3.483, 8.653, 14.823], [9.406, 0.997, 15.544], [7.25, 2.457, 13.665], [2.037, 4.406, 15.834], [5.12, 7.927, 17.763], [10.614, 10.748, 13.63], [8.012, 4.336, 17.29], [4.178, 9.559, 12.434], [5.263, 2.893, 19.678], [6.077, 2.864, 15.503], [1.037, 9.436, 15.982], [7.809, 7.418, 14.62], [2.507, 0.677, 13.292], [2.268, 0.823, 18.272]]}, "run_times": ["melt and quench of 2 cells with the learned potential PET-MAD, 64 runs (164 atoms): 2,207 to 5,026 s each on 4 vCPUs (AMD EPYC, Intel Xeon).", "r²SCAN relaxation, 128 runs (164 atoms): 118 to 1,129 s each on 16 vCPUs (AMD EPYC, Intel Xeon).", "HSE06 single point, 4 runs (164 atoms): 443 to 894 s each on 16 vCPUs (AMD EPYC, Intel Xeon)."]}